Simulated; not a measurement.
{"formula": "Sc2Rh3Al", "space_group": "P4/mmm", "property": "plasma frequency and Fermi velocity", "method": {"name": "r²SCAN", "program": "The DFT code and BoltzTraP2 26.3.1", "known_error": "In our tests on 28 metals, its plasma frequencies missed the measured ones by 13% in the median and were mostly too high, most of all in the magnets Fe and FeSn, at 1.7 and 2.6 times the measured."}, "caution": "Some of these results are doubtful; see the notes after them.", "structure": {"cell": {"a": 3.139, "c": 9.381}, "sites": [["Sc", "2g", 0, 0, 0.1735], ["Rh", "1c", 0.5, 0.5, 0], ["Rh", "2h", 0.5, 0.5, 0.3474], ["Al", "1b", 0, 0, 0.5]], "relaxed_in": "r²SCAN", "starting_structure": "a calculated one from the Alexandria database"}, "values": {"plasma_frequency_eV": null, "rms_fermi_velocity_1e5_m_per_s": null, "resistivity_times_mean_free_path_1e-16_ohm_m2": null}, "ground_state": {"method": "r²SCAN", "program": "dft", "energy_above_hull_meV_per_atom": 50, "magnetic_order": "none"}, "notes_on_the_results": {"notes": ["The sums over the Fermi surface are at 300 K, without spin–orbit coupling. The plasma frequency is Drude's, unscreened. All electrons are taken to have one mean free path λ, which isn't calculated. Correlations that make electrons heavier are left out. The figures below failed a check, so they are only a guide, and aren't given as values.", "The plasma frequency is 3.46 eV in the ab plane and 1.72 along c, with a root mean square of 2.99. The root-mean-square velocity is 4.52 × 10⁵ m/s. On their own k-mesh, these sums have 0.26 states per eV and atom at the Fermi level.", "The resistivity times λ is 21.6 × 10⁻¹⁶ Ω m² in the ab plane and 72.2 along c, with a harmonic mean of 28.2.", "These figures fail our check of the slopes at some points, where the interpolated ones are about 7% too shallow."]}, "run_times": {"this_property": ["r²SCAN single point with band energies, 7 runs (6 atoms, 486 k-points): from 7 s (bands at 90 k-points) to 24 s (bands at 320 k-points) on 4 vCPUs, summing to 2.2 min.", "r²SCAN single point with band energies, 9 runs (6 atoms, 486 k-points): from 12 s to 28 s (both of those: bands at 1,860 k-points) on 16 vCPUs (Intel Xeon), summing to 2.6 min.", "BoltzTraP2, band interpolation and Boltzmann transport, 4 runs (6 atoms, 6 bands): from 12 s (90 irreducible k-points) to 16 s (1,320 irreducible k-points) on 4 vCPUs, summing to 58 s.", "BoltzTraP2, band interpolation and Boltzmann transport, 2 runs (6 atoms, 6 bands): 53 s (3,465 irreducible k-points) and 6.4 min (9,300 irreducible k-points) on 32 vCPUs.", "Together these used 4.8 vCPU-hours."]}}